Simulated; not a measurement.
{"formula": "Sr2AsI", "space_group": "R-3m", "property": "spin–orbit splittings at the band edges", "method": {"name": "r²SCAN with spin–orbit coupling", "program": "dft", "known_error": "In our tests on 11 semiconductors with no atom heavier than tellurium, r²SCAN's split-off energies were typically 5% under the measured ones (in Carrier and Wei, arXiv:cond-mat/0403409), while its gaps are usually too narrow, and its spin splittings have had only one test against measurement (Sakano et al., arXiv:1205.3005)."}, "notes": ["The bands, and so the gap, were made self-consistent with spin–orbit coupling, with no atom moved.", "The crystal has an inversion, which with time reversal keeps every level twofold, so no band's spins are split.", "Coordinates of k are in the reciprocal axes of the conventional cell.", "The remaining notes are on the crystal's structure and ground state.", "The gap in r²SCAN+rVV10 is typically 20 to 30% too narrow, by our tests."], "values": {"r²SCAN_gap_without_the_coupling_eV": 1.76, "r²SCAN_gap_with_the_coupling_eV": 1.68, "valence_top_at": "Γ", "conduction_bottom_at": "zone-boundary point k = (0, 0.5, 1)", "valence_spin_splitting_meV": 0, "valence_spin_splitting_coefficient_α_eV_Å": 0, "conduction_spin_splitting_meV": 0, "conduction_spin_splitting_coefficient_α_eV_Å": 0}, "structure": {"cell": {"a": 4.588, "c": 23.304}, "sites": [["Sr", "6c", 0, 0, 0.2667], ["As", "3a", 0, 0, 0], ["I", "3b", 0, 0, 0.5]], "relaxed_in": "r²SCAN+rVV10", "starting_structure": "a calculated one, made by putting other elements into a structure from the Materials Project or the Crystallography Open Database and relaxing it with the learned potential PET-OMat"}, "ground_state": {"method": "r²SCAN+rVV10", "program": "dft", "energy_above_hull_meV_per_atom": 0, "magnetic_order": "none"}, "notes_on_the_results": {"notes": ["Without the coupling, neither edge is a threefold level that lies clear of the other bands, so no split-off energy is given."]}, "run_times": {"this_property": ["r²SCAN single point, 2 runs (4 atoms): 4 s (64 k-points) and 6 s (256 k-points) on 4 vCPUs (AMD EPYC).", "r²SCAN single point with band energies, 2 runs (4 atoms, 64 k-points): 5 s (bands at 9 k-points) and 6 s (bands at 48 k-points) on 4 vCPUs (AMD EPYC).", "r²SCAN+SOC single point with band energies (4 atoms, 64 k-points, with a search for the band edges over many further k-points): 8 s on 16 vCPUs (AMD EPYC).", "Together these used 3.5 vCPU-minutes."]}}